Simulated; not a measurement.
{"formula": "AsS2", "space_group": "C2", "property": "Seebeck coefficient against doping and temperature", "of": {"carriers": "holes"}, "method": {"name": "Boltzmann equation at a constant relaxation time, on r²SCAN's bands with spin–orbit coupling and without rVV10", "program": "The DFT code and BoltzTraP2 26.3.1", "known_error": "In our only tests with gaps over 1 eV in r²SCAN, on three oxides and TiCoSb, whose gaps reach 2.2 eV, it fell short of all 14 measured coefficients, typically by a third. Our checks add no k-points between the lines that a note describes, so a value can occasionally be off by several times what they show, above all where many bands cross near an edge, as in a supercell."}, "notes": ["Each mass is that of one parabolic band with as many holes and the same conductivity or Seebeck coefficient.", "While one sign of carrier conducts, the coefficient depends on how the relaxation time changes with energy, and not on its length. The second set of values has scattering in proportion to the density of states, which in doped crystals missed measurements by more, nearly always falling short, and sometimes had the wrong sign.", "The highest power factor is sought among the dopings of 10¹⁷ to 10²¹ per cm³ that give the coefficient the carriers' own sign, and leave the Fermi level within 0.5 eV of the gap.", "Doping only moves the Fermi level in the static crystal's bands, which is crude at 10²¹ per cm³. Phonon drag and polarons are left out, and whether the crystal can be so doped or so heated isn't calculated.", "The remaining notes are on the crystal's structure and ground state.", "The gap in r²SCAN+rVV10 is typically 20 to 30% too narrow, by our tests."], "caution": "Some of these results are doubtful; see the notes after them.", "values": {"net_doping_per_cm3": [1e+18, 1e+19, 1e+20, 1e+21], "seebeck_coefficient_microvolt_per_K": {"300 K": [553, 356, 175, 58], "600 K": [656, 458, 266, 106], "900 K": [712, 514, 318, 139]}, "seebeck_coefficient_with_scattering_by_density_of_states_microvolt_per_K": {"300 K": [489, 294, 120, 23], "600 K": [587, 390, 200, 53], "900 K": [644, 446, 252, 83]}, "seebeck_coefficient_by_axis_microvolt_per_K": {"best conducting": {"300 K": [552, 356, 174, 63], "600 K": [650, 452, 275, 117], "900 K": [724, 526, 330, 151]}, "second": {"300 K": [557, 361, 180, 52], "600 K": [665, 467, 259, 95], "900 K": [701, 503, 307, 126]}, "third": {"300 K": [510, 313, 131, 34], "600 K": [611, 414, 224, 89], "900 K": [680, 483, 290, 132]}}, "conductivity_over_relaxation_time_1e18_per_ohm_m_s": {"300 K": [0.041, 0.41, 3.9, 32], "600 K": [0.036, 0.36, 3.5, 30], "900 K": [0.032, 0.32, 3.1, 27]}, "conductivity_over_relaxation_time_by_axis_1e18_per_ohm_m_s": {"best conducting": {"300 K": [0.062, 0.61, 5.9, 50], "600 K": [0.053, 0.53, 5.2, 48], "900 K": [0.049, 0.49, 4.8, 44]}, "second": {"300 K": [0.057, 0.56, 5.5, 46], "600 K": [0.053, 0.53, 5.2, 42], "900 K": [0.045, 0.45, 4.4, 36]}, "third": {"300 K": [0.0047, 0.046, 0.37, 1.7], "600 K": [0.0029, 0.029, 0.26, 1.6], "900 K": [0.0021, 0.021, 0.2, 1.5]}}, "undoped_seebeck_coefficient_microvolt_per_K": {"900 K": 358}, "undoped_seebeck_coefficient_with_scattering_by_density_of_states_microvolt_per_K": {"900 K": 273}, "undoped_seebeck_coefficient_by_axis_microvolt_per_K": {"best conducting": {"900 K": 550}, "second": {"900 K": 566}, "third": {"900 K": -963}}, "undoped_conductivity_over_relaxation_time_1e18_per_ohm_m_s": {"900 K": 9.2e-05}, "undoped_conductivity_over_relaxation_time_by_axis_1e18_per_ohm_m_s": {"best conducting": {"900 K": 0.00013}, "second": {"900 K": 0.00011}, "third": {"900 K": 3.6e-05}}, "undoped_carriers_of_each_sign_per_cm3": {"900 K": 1900000000000000.0}, "fermi_level_below_the_valence_band_top_eV": {"300 K": [-0.1, -0.04, 0.04, 0.19], "600 K": [-0.26, -0.14, -0.01, 0.17], "900 K": [-0.45, -0.27, -0.08, 0.14]}, "conductivity_mass_in_electron_masses": {"300 K": [0.69, 0.69, 0.72, 0.87], "600 K": [0.78, 0.78, 0.8, 0.93], "900 K": [0.88, 0.89, 0.9, 1.0]}, "seebeck_mass_in_electron_masses": {"300 K": [1.6, 1.6, 1.7, 1.9], "600 K": [1.8, 1.8, 1.8, 1.9], "900 K": [1.8, 1.8, 1.8, 1.8]}, "highest_power_factor_over_relaxation_time_1e10_W_per_m_K2_s": {"300 K": 13, "600 K": 36, "900 K": 54}, "doping_at_that_power_factor_per_cm3": {"300 K": 2e+20, "600 K": 6e+20, "900 K": 7e+20}, "seebeck_coefficient_at_that_power_factor_microvolt_per_K": {"300 K": 122, "600 K": 140, "900 K": 161}, "gap_of_these_bands_eV": 1.86}, "structure": {"cell": {"a": 14.36, "b": 4.114, "c": 11.344, "beta": 122.79}, "sites": [["As", "4c", 0.1321, 0, 0.4415], ["As", "4c", 0.1837, 0.9013, 0.0598], ["S", "4c", 0.031, 0.2404, 0.9368], ["S", "4c", 0.0848, 0.3411, 0.5635], ["S", "4c", 0.1711, 0.7656, 0.8589], ["S", "4c", 0.207, 0.3655, 0.3583]], "relaxed_in": "r²SCAN+rVV10", "starting_structure": "a calculated one from the Open Quantum Materials Database"}, "ground_state": {"method": "r²SCAN+rVV10", "program": "dft", "energy_above_hull_meV_per_atom": 16, "magnetic_order": "none"}, "notes_on_the_results": {"notes": ["The bands have a gap of 1.86 eV, against a gap of 1.89 eV without spin–orbit coupling.", "Within 0.3 eV of their top, the valence bands have maxima at a point near k = (1, 0.25, 0) (2 valleys) and at a point near k = (1, 0.25, −0.5) (2 valleys, 0.08 eV lower). Here k is in the reciprocal axes of the conventional cell. Valleys with a barrier of under 15 meV between them count as one. Where two bands cross, the interpolation can make the crossing look like a valley.", "The sums count the calculated bands' states within 1.2 eV of the band edges, with BoltzTraP2's limit on the Fermi function's argument (fd._FD_XMAX) set to 60. For the second set, our script finds the mean squared velocity at each energy in bins of 0.005 meV, on up to eight randomly shifted k-meshes.", "BoltzTraP2 interpolated the bands from 808 k-points that symmetry leaves distinct, and misses further points near the edges by about 1 meV. The crystal's lattice planes lie up to 9.5 Å apart, so each k-point near a band edge was put on a line of 12 across the zone, at right angles to those planes. As a check, the sums were repeated with lines of half as many, and with a Fourier series that is smoother from one line to the next, each time with other random shifts. That changes the given tables of Seebeck coefficients and conductivities by 1% or less, with a coefficient's size taken as at least 86 μV/K and at most 500.", "The undoped values hang on the gap, and the coefficient above all on the assumption that electrons and holes have the same relaxation time. At 900 K they hold only for a perfect crystal, since a real one's defects can outnumber so few carriers. At 300 and 600 K so few carriers cross the gap that they aren't given.", "The values without an axis are for grains of all orientations side by side. In so low a symmetry the axes are the conductivity's principal ones, which are found anew at each doping and temperature. It can conduct under 5% as well along the third as it does at best, so the coefficient there is of little use."]}, "run_times": {"this_property": ["r²SCAN single point, 2 runs (12 atoms): 11 s (36 k-points) and 19 s (144 k-points) on 4 vCPUs (AMD EPYC).", "r²SCAN single point with band energies (12 atoms, 36 k-points, bands at 88 k-points): 11 s on 16 vCPUs (AMD EPYC).", "r²SCAN single point with band energies (12 atoms, 36 k-points, bands at 39 k-points): 18 s on 4 vCPUs (AMD EPYC).", "r²SCAN+SOC single point with band energies, 3 runs (12 atoms, 36 k-points): from 25 s (bands at 43 k-points) to 1.7 min (bands at 217 k-points) on 16 vCPUs (AMD EPYC), summing to 3.0 min.", "r²SCAN+SOC single point with band energies, 2 runs (12 atoms, 36 k-points): 2.1 min (bands at 234 k-points) and 3.2 min (bands at 235 k-points) on 16 vCPUs (Intel Xeon).", "BoltzTraP2, band interpolation and Boltzmann transport, 3 runs (12 atoms, 26 bands): from 23 s (529 irreducible k-points) to 34 s (808 irreducible k-points) on 4 vCPUs, summing to 82 s.", "BoltzTraP2, band interpolation and search for valleys (12 atoms, 26 bands, 345 irreducible k-points): 5 s on 4 vCPUs (AMD EPYC).", "Together these used 2.4 vCPU-hours."]}}